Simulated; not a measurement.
{"formula": "Fe2InI8", "space_group": "Cm", "property": "magnetic ordering temperature, exchange couplings and magnons", "method": {"name": "r²SCAN+U+rVV10 (U = 2.5 eV on Fe) fit to collinear orders' energies, with a classical Monte Carlo", "program": "The DFT code and UppASD 6.0.2", "known_error": "On oxides and fluorides with a U it was mostly too low, and came within a quarter of the measured ordering temperature for 7 of 9 in our first test but only 1 of 11 in a second, where it gave 0.1 to 2 times the measured one, and it was far too high for a ferromagnetic iodide."}, "notes": ["The couplings are from the energies of collinear orders, with the relaxed crystal held. 19 runs were made, in cells of up to 44 atoms. The k-meshes have 12 to 24 points.", "The magnons are from linear spin-wave theory without anisotropy.", "The Curie–Weiss temperature is much rougher than an ordering temperature, and can have the wrong sign where couplings compete.", "A coupling's neighbours are the number of such pairs that an atom of its first site has, on average.", "With a U the couplings and magnons may still be too strong. Classical spins order too low, which can hide that in the temperature.", "An element's sites are numbered as they come in the structure.", "The values leave out spin–orbit coupling.", "The remaining notes are on the crystal's structure and ground state.", "In our tests on five chlorides and bromides, the gap in r²SCAN with a U was up to 1.5 eV too narrow.", "With spin–orbit coupling a gap in r²SCAN+U+rVV10 is usually too narrow, so it needn't be nearer the real one than the gap without.", "r²SCAN+U+rVV10 can choose the wrong magnetic order, or give one to a crystal that really has none.", "With a U, an order of the d orbitals can distort a crystal far more than it really does."], "caution": "The crystal's structure or ground state is in some doubt; see the notes after the results.", "structure": {"cell": {"a": 14.697, "b": 8.438, "c": 6.91, "beta": 91.46}, "sites": [["Fe", "2a", 0, 0, 0], ["Fe", "2a", 0.3534, 0, 0.2208], ["In", "2a", 0.1724, 0, 0.6146], ["I", "2a", 0.0042, 0, 0.3834], ["I", "2a", 0.3555, 0, 0.8495], ["I", "2a", 0.5161, 0, 0.3347], ["I", "2a", 0.8338, 0, 0.8842], ["I", "4b", 0.0994, 0.2401, 0.8582], ["I", "4b", 0.2635, 0.2376, 0.3656]], "relaxed_in": "r²SCAN+U+rVV10 (U = 2.5 eV on Fe)", "starting_structure": "a calculated one from the Alexandria database"}, "values": {"neel_temperature_K": 38, "mean_field_temperature_K": 54, "curie_weiss_temperature_K": -54, "model_keeps_the_order": true, "magnon_bandwidth_meV": 7.0, "fastest_magnon_speed_km_per_s": 4.6, "slowest_magnon_speed_km_per_s": 2.2, "mean_spins_with_what_they_induce_μB": {"Fe2": 5.0, "Fe1": 4.0}, "chief_couplings": [{"pair": "Fe2–Fe1", "distance_Å": 4.99, "neighbours": 2, "spins": "opposed", "J_meV": -0.76}, {"pair": "Fe2–Fe1", "distance_Å": 5.38, "neighbours": 1, "spins": "parallel", "J_meV": 0.47}, {"pair": "Fe2–Fe1", "distance_Å": 7.13, "neighbours": 2, "spins": "opposed", "J_meV": -2.98}, {"pair": "Fe2–Fe1", "distance_Å": 7.58, "neighbours": 1, "spins": "parallel", "J_meV": 0.71}, {"pair": "Fe1–Fe1", "distance_Å": 6.91, "neighbours": 2, "spins": "parallel", "J_meV": 0.31}, {"pair": "Fe1–Fe1", "distance_Å": 8.47, "neighbours": 4, "spins": "opposed", "J_meV": -0.53}, {"pair": "Fe2–Fe2", "distance_Å": 8.44, "neighbours": 2, "spins": "parallel", "J_meV": -1.17}, {"pair": "Fe2–Fe2", "distance_Å": 8.47, "neighbours": 4, "spins": "opposed", "J_meV": -2.41}]}, "ground_state": {"method": "r²SCAN+U+rVV10", "program": "dft", "energy_above_hull_meV_per_atom": 85, "magnetic_order": "antiferromagnetic"}, "notes_on_the_results": {"notes": ["They are fitted to E = −Σ J e·e over pairs of unit vectors, so a positive J favours parallel spins. There are 10 couplings, out to 8.5 Å, which take in those of longer bonds. Of the couplings, 2 are too small to tell from none, and taken as none. The fit misses the energies by 0.10 meV per spin, where those energies span 14 meV per spin.", "All of one atom's couplings add up to: Fe2 +16.0, Fe1 +11.4 meV. In such a sum each counts as positive where it favours this order. In the model, parallel spins lie 13 meV per spin above this order, with the structure held.", "In the model this order is stable against every small turn, so no spiral, canting or other order lies lower.", "With the same couplings, quantum spins that all had one S would have mean-field and Curie–Weiss temperatures (S + 1)/S times as large as these classical ones. But the model's moments differ in size, and if the real spins do too, no such factor holds.", "The remaining notes are on the crystal's structure and ground state.", "The crystal's relaxation began in space group C2/m with 11 atoms in the primitive cell, and didn't keep that symmetry.", "The ground state's band edges weren't searched for again with spin–orbit coupling, so its gap with that may be too wide."]}, "run_times": {"this_property": ["r²SCAN+U+rVV10 single point, 19 runs (spin-polarised): from 22 s (22 atoms, 24 k-points) to 2.8 min (44 atoms, 16 k-points) on 16 vCPUs (Intel Xeon), summing to 24 min.", "UppASD, classical Heisenberg Monte Carlo temperature scan with the model's ground state and spin waves (4 spins and 24 couplings per cell, supercells of some thousands of spins): 19 s on 16 vCPUs (AMD EPYC).", "Together these used 6.6 vCPU-hours."]}}